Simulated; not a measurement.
{"formula": "C13H19AlCl2N2", "space_group": "C2/c", "property": "effective masses", "method": {"name": "r²SCAN+rVV10 without spin–orbit coupling or phonons, as the bare bands' conductivity masses, averaged over each edge's carriers at 300 K", "program": "The DFT code and BoltzTraP2 26.3.1"}, "notes": ["A carrier's mass is the harmonic mean over directions.", "The distance to the next band is the least at one k-point, among the states within 0.1 eV of the edge.", "A density-of-states mass gives the effective density of states at 300 K, and can lie under the conductivity mass where a band isn't parabolic.", "Values are capped at 50 mₑ. A heavier mass is only rough, and the interpolation's noise can make it far too light.", "Coordinates of k are in the reciprocal axes of the conventional cell.", "The remaining notes are on the crystal's structure and ground state.", "In a crystal of molecules, the gap in r²SCAN+rVV10 was typically 35 to 45% narrower than by G₀W₀ in our tests."], "values": {"electron_mass_mₑ": 19, "electron_masses_by_direction_mₑ": {"along [101]": 9.5, "along b": 20, "at 7° from [10−1]": "over 50"}, "electron_density_of_states_mass_mₑ": 14, "effective_density_of_conduction_states_at_300_K_per_cm3": 1.3e+21, "conduction_bottom_at": "zone-boundary point k = (0.5, 0.5, −0.5)", "distance_to_the_next_conduction_band_eV": 0.0, "hole_mass_mₑ": 23, "hole_masses_by_direction_mₑ": {"along c": 7.9, "along b": "over 50", "normal to the bc plane": "over 50"}, "hole_density_of_states_mass_mₑ": 16, "effective_density_of_valence_states_at_300_K_per_cm3": 1.7e+21, "valence_top_at": "Γ", "distance_to_the_next_valence_band_eV": 0.0}, "structure": {"cell": {"a": 13.049, "b": 10.959, "c": 11.649, "beta": 113.5}, "sites": [["N", "8f", 0.067, 0.0102, 0.2148], ["H", "4e", 0, 0.5656, 0.25], ["H", "8f", 0.0425, 0.4532, 0.4475], ["H", "8f", 0.0398, 0.2275, 0.4476], ["H", "8f", 0.1209, 0.0351, 0.5226], ["H", "8f", 0.1485, 0.146, 0.1577], ["H", "8f", 0.1621, 0.3983, 0.6835], ["H", "8f", 0.2133, 0.1209, 0.6526], ["H", "8f", 0.2149, 0.4762, 0.1276], ["H", "8f", 0.2436, 0.1268, 0.3896], ["H", "8f", 0.2638, 0.0051, 0.0957], ["Al", "4e", 0, 0.8705, 0.25], ["C", "4e", 0, 0.0793, 0.25], ["C", "4e", 0, 0.2136, 0.25], ["C", "4e", 0, 0.4669, 0.25], ["C", "8f", 0.0225, 0.2771, 0.3614], ["C", "8f", 0.0232, 0.4037, 0.3609], ["C", "8f", 0.1665, 0.0554, 0.2004], ["C", "8f", 0.1926, 0.0292, 0.6124], ["C", "8f", 0.2358, 0.4342, 0.6724], ["Cl", "8f", 0.1011, 0.2392, 0.9038]], "relaxed_in": "r²SCAN+rVV10", "starting_structure": "a measured one from the Crystallography Open Database"}, "ground_state": {"method": "r²SCAN+rVV10", "program": "dft", "energy_above_hull_meV_per_atom": 137, "magnetic_order": "none"}, "notes_on_the_results": {"notes": ["The conduction band comes within 0.02 eV of its bottom at a point near k = (0, 0.46, 0) too.", "Electrons, whose edge lies at the zone-boundary point k = (0.5, 0.5, −0.5): 9.53 mₑ along [101], 19.7 along b and over 320 at 7° from [10−1], with a harmonic mean of 18.9. Their band comes within 0.02 eV of that edge at a point near k = (0, 0.46, 0), where the gap counts as direct. Their density-of-states mass, with all bands and valleys, is 13.7 mₑ. At the edge's own wavevector, the next band lies 0.06 eV higher. Among the states within 0.1 eV of the edge, that vertical distance falls to zero.", "The valence band comes within 0.02 eV of its top at a point near k = (0, 0.46, 0) too.", "Holes, whose edge lies at Γ: 7.86 mₑ along c, over 1000 along b and over 1000 normal to the bc plane, with a harmonic mean of 23.2. Their band comes within 0.02 eV of that edge at a point near k = (0, 0.46, 0), where the gap counts as direct. Their density-of-states mass, with all bands and valleys, is 16.4 mₑ. At the edge's own wavevector, the next band lies 0.11 eV lower. Among the states within 0.1 eV of the edge, that vertical distance falls to zero.", "The remaining notes are on the crystal's structure and ground state.", "Its volume ends 6% smaller than in the measured structure from which it began. The calculation leaves out thermal and zero-point expansion."], "on_the_method": {"known_error": "We have no test on crystals of molecules or on bands as narrow as its electrons' and holes', whose masses depend strongly on the functional, and whose real carriers often hop as small polarons."}}, "run_times": {"this_property": ["r²SCAN+rVV10 single point with band energies, 5 runs (74 atoms, 16 k-points): from 15 s (bands at 2 k-points) to 2.1 min (bands at 320 k-points) on 16 vCPUs (Intel Xeon), summing to 6.0 min.", "BoltzTraP2, band interpolation and Boltzmann transport (74 atoms, 4 bands, 89 irreducible k-points): 2 s on 4 vCPUs (Intel Xeon).", "Together these used 96 vCPU-minutes."]}}